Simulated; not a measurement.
{"formula": "In3GaO6", "space_group": "R-3", "property": "point defect", "of": {"defect": "Ga vacancy", "site": ["Ga", "3a", 0, 0, 0]}, "method": {"name": "r²SCAN supercell at one k-point, searched from several starting structures in PBEsol, corrected for its size, and set against HSE06's band edges", "program": "VASP 6.6.1, with our DFT code for the band edges and the permittivity, our DFT code for the search for higher spins, and pydefect 0.10.1 for the correction", "known_error": "This sort of defect wasn't checked systematically, but donors' levels deeper than 0.1 eV were 0.4 eV from measured ones on average, and anion vacancies' 0.6 eV, and localised holes were up to 0.8 eV too deep; formation energies were 0.5 eV off for Schottky and Frenkel pairs, nearly all in halides, and a like calculation of neutral oxygen vacancies was 0.8 eV off."}, "notes": ["At a charge of −1 or above, the vacancy's holes can bond the anions around it in many ways. So further starting structures brought those anions together, or moved one towards the empty site. The most promising new structures, if any, were also relaxed in r²SCAN, and count where it finds them clearly lower. A still lower one isn't ruled out.", "O₂ is taken as no richer than at 1000 K and 1 bar, and all else is at 0 K.", "The remaining notes are on the crystal's structure and ground state.", "The gap of an oxide of Zn, Cd, In or tetravalent Sn in r²SCAN is often half the real one."], "values": {"host_band_gap_eV": 3.0, "stable_charges": null, "transition_levels": [{"charges": "+2/+1", "above_valence_band_eV": 0.72, "below_conduction_band_eV": 2.28}, {"charges": "+1/0", "above_valence_band_eV": 1.47, "below_conduction_band_eV": 1.52}, {"charges": "0/-2", "above_valence_band_eV": null, "below_conduction_band_eV": null}, {"charges": "-2/-3", "above_valence_band_eV": 2.15, "below_conduction_band_eV": 0.84, "kind": "hole localised at the defect"}], "formation_energy_with_fermi_level_at_valence_band_top_eV": {"+2": 4.16, "+1": 4.87, "0": null, "-2": 9.7, "-3": 11.85}, "formation_energy_with_fermi_level_in_mid_gap_eV": null, "growth_for_these_energies": {"favours_the_defect": "most", "chemical_potentials_from_elements_at_0_K_eV": {"Ga": -3.58}, "in_equilibrium_with": ["the phases into which the crystal would decompose, in its place", "O₂ gas at 1000 K and 1 bar", "solid In₂O₃ from the Materials Project", "solid InGaO₃ from the Materials Project"]}, "opposite_growth": {"chemical_potentials_from_elements_at_0_K_eV": {"Ga": -0.63}, "in_equilibrium_with": ["the phases into which the crystal would decompose, in its place", "solid In₂O₃ from the Materials Project", "solid InGaO₃ from the Materials Project", "solid InO from Alexandria"], "adds_to_formation_energy_eV": 2.95}, "unpaired_electrons": {"+2": null, "+1": null, "0": null, "-2": 1, "-3": null}}, "structure": {"cell": {"a": 8.94, "c": 10.578}, "sites": [["In", "18f", 0.0426, 0.2667, 0.2067], ["Ga", "3a", 0, 0, 0], ["Ga", "3b", 0, 0, 0.5], ["O", "18f", 0.0241, 0.2036, 0.4026], ["O", "18f", 0.0268, 0.185, 0.883]], "relaxed_in": "r²SCAN", "starting_structure": "a calculated one from the Alexandria database"}, "ground_state": {"method": "r²SCAN", "program": "our DFT code", "energy_above_hull_meV_per_atom": 20, "magnetic_order": "none"}, "notes_on_the_results": {"notes": ["Charges from +3 to −3 were calculated, in a supercell of 80 atoms whose images lie 10.6 Å apart. There, at one mean-value k-point, away from Γ, VASP relaxed 48 defect structures with PBEsol, and then, with r²SCAN, the best at each charge that the defect held. A relaxation stops, often at its first step in the second functional, once it is predicted to gain under 4 meV more in the first or 8 meV in the second, and that gain is counted. One that runs out of steps may have up to 50 meV left. The size correction (after Kumagai and Oba) uses a static permittivity of 10.4 to 11.8 by axis. Of two sites it is on the one that is lowest at a charge of −3, by 0.41 eV in PBEsol. Its other charges were started only there, and on another site its levels may differ.", "Aligned by the mean electrostatic potential, HSE06's valence-band top lies 0.74 eV below r²SCAN's, and its conduction-band bottom 0.22 eV above r²SCAN's, whose gap is 2.03 eV with the supercell's settings. Unless it is said below, a deep level stays put while those edges move, so its depth changes by that edge's shift.", "The level (0/−2) isn't settled, since if the localised hole comes out too deep, it comes out too near the valence band. The crossing (0/−3) doesn't depend on that, and lies 1.84 eV above the valence-band top. At the level (−2/−3) the hole is localised on a single O (one with 3 In neighbours). Its energy is taken from the orbital that it empties, in the distorted cell with that orbital filled, since r²SCAN would spread it out, and moves with the valence-band top from r²SCAN to HSE06. It isn't clear whether one of its orbitals shifts with a band edge from r²SCAN to HSE06, which leaves its level (+3/+2) unsettled.", "At a charge of −3, its 6 nearest O (at first 1.98 Å away) move about 0.15 Å outwards. At a charge of 0, with one unpaired electron and 83% of the atoms' spin on two O, one O atom nearby moves 1.0 Å, and then has 1 O at 1.35 Å, while one other O atom moves 0.7 Å. At a charge of +1, one O atom nearby moves 1.8 Å, into the empty site, and then has 2 O at 1.48 Å. At a charge of +2, with one unpaired electron and 77% of the atoms' spin on two O, one O atom nearby moves 2.0 Å, into the empty site, and then has 2 O at 1.45 Å. At a charge of +3, with two unpaired electrons and 68% of the atoms' spin on three O, one O atom nearby moves 1.9 Å, into the empty site, and then has 2 O at 1.44 Å. At a charge of −2 the defect has the localised hole. 72% of its orbital is on one O, with 9% on another O nearby. The first O's 3 bonds to In, of 2.04 to 2.09 Å, lengthen by between 0.08 and 0.10 Å.", "These energies put the crystal 20 meV per atom above its competing phases of other formulas, which is within the functional's error, so it is taken as level with them, which narrows the chemical potentials' range or fixes them.", "Where a closed shell's last filled and first empty orbitals lay close in energy and were at least partly localised, our DFT code relaxed it in r²SCAN both without spin and as a triplet. For the charge of +3, where they lay 0.17 eV apart, the triplet was then relaxed in VASP too, and there it lies 0.26 eV lower than the closed shell, and so takes its place. No state with opposed spins and no net moment was sought.", "This method gives each carrier all of its band edge's move from r²SCAN to HSE06, or none of it, though a carrier may really take a part. Carriers that several atoms near the defect share are given none, which may leave the calculated state too low at a charge of +3, +2, 0 and −1. So the energy at a charge of +3 or −1 turns on that, and isn't settled. That leaves the list of stable charges and the level (+3/+2) unsettled.", "The energy at a charge of +3 turns on whether one of its orbitals shifts with a band edge from r²SCAN to HSE06, so neither that nor its levels are settled. By this method a hole also traps itself in the perfect crystal, by 0.37 eV, so no more than the rest of its depth binds it to the defect. Whether a charge more positive than +2 is stable isn't known, since that turns on an energy that this method can't give.", "These numbers aren't settled, and are only for information. The charges that came out stable are +3, +2, +1, 0, −2 and −3. With the Fermi level at the valence-band top, the formation energy came out at 4.02 eV at a charge of +3 and 8.12 eV at −1.", "The size correction reaches 2.2 eV, so the energy at a charge of −3 is less sure. The level (+2/+1) lies inside r²SCAN's own valence band, and would leave the gap if it moved with that edge to HSE06's. Each charge's spin was chosen at a k-point that splits degenerate levels, and in PBEsol unless another came close there or a triplet was run as above, so a higher one may be the true one. Only the nearest neighbours are listed, so longer bonds may be left out. HSE06 often makes so wide a gap too narrow, by a few tenths of an eV or, in the widest, by over 2 eV, so levels may lie further from one edge or both than is given, and one just inside the true gap may be missed. The edges' error also passes into the formation energies of charged states, and of those with a shallow or localised carrier.", "Separate calculations, on this crystal or similar ones, suggest that, at a charge of +2, +1, 0, −1 or −3, the vacancy may have a lower structure than this search found. So the values that this is estimated to change most aren't given, and others may be off by some tenths of an eV. The other values and notes are for the structures that were found, which may persist behind a barrier that wasn't calculated."]}, "run_times": {"this_property": ["Our DFT code, r²SCAN single point (20 atoms, 54 k-points): 14 s on 4 vCPUs (Intel Xeon).", "Our DFT code, HSE06 single point with band energies (20 atoms, 54 k-points, bands at 2 k-points): 84 s on 16 vCPUs (AMD EPYC).", "Our DFT code, r²SCAN single point with band energies (20 atoms, 81 k-points, bands at 4 k-points): 14 s on 4 vCPUs (AMD EPYC).", "Our DFT code, r²SCAN DFPT Γ-point phonons, permittivity and Born charges with their ground state (20 atoms, 54 k-points, further k-points of its own for the field's response): 79 s on 16 vCPUs (AMD EPYC).", "pydefect, finite-size charge corrections, 60 runs: 2 to 5 s each on 4 vCPUs, summing to 2.3 min.", "Our DFT code, r²SCAN relaxation of a supercell's atoms, to compare its spins, 2 runs (79 atoms, 1 k-point): 1.8 min (4 steps) and 5.4 min (spin-polarised, 6 steps) on 4 vCPUs (Intel Xeon).", "Its runs, timed or not, include those on the perfect crystal, and any on an element, but not those behind its hull of competing phases."]}}